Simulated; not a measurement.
{"formula": "CaGa2", "space_group": "P6_3/mmc", "property": "Seebeck coefficient against doping and temperature", "of": {"carriers": "holes"}, "method": {"name": "Boltzmann equation at a constant relaxation time, on HSE06's bands with spin–orbit coupling, as our own script fitted them to its levels and r²SCAN's", "program": "The DFT code and BoltzTraP2 26.3.1", "known_error": "In our tests on five undoped semimetals at 300 K, it had the wrong sign in two, and missed the measured coefficients by 8 to 79 μV/K, while it gave another, Fe₂VAl, a false gap of about 1 eV. In later tests with the DFT code on ScAs and WSi₂, whose bands overlap by over 1 eV, it had the right signs, and missed their small coefficients by up to 7 μV/K. Our only test on a doped crystal whose bands overlap by over 0.1 eV in r²SCAN was Cu₃SbSe₄, which is really a semiconductor, and there it missed measured coefficients by up to 370 μV/K."}, "notes": ["Each mass is that of one parabolic band with as many holes and the same conductivity or Seebeck coefficient. Those are of the holes alone, and count the undoped crystal's own among them.", "The values without an axis are for grains of all orientations side by side.", "While one sign of carrier conducts, the coefficient depends on how the relaxation time changes with energy, and not on its length. The second set of values has scattering in proportion to the density of states, which in doped crystals missed measurements by more, nearly always falling short, and sometimes had the wrong sign. Among undoped semimetals it had the measured sign in CoSi, NbP, NbAs, TaAs and ScAs, but on r²SCAN's bands not in Fe₂VAl.", "Doping only moves the Fermi level in the static crystal's bands, which is crude at 10²¹ per cm³. Phonon drag and polarons are left out, and whether the crystal can be so doped or so heated isn't calculated."], "caution": "Some of these results are doubtful; see the notes after them.", "structure": {"cell": {"a": 4.443, "c": 7.363}, "sites": [["Ca", "2b", 0, 0, 0.25], ["Ga", "4f", "1/3", "2/3", 0.0433]], "relaxed_in": "r²SCAN", "starting_structure": "a calculated one from the Materials Project"}, "values": {"net_doping_per_cm3": [1e+18, 1e+19, 1e+20, 1e+21], "seebeck_coefficient_microvolt_per_K": {"300 K": [-10, -10, -9, 11], "600 K": [-21, -21, -18, 19], "900 K": [-30, -30, -26, 24]}, "seebeck_coefficient_with_scattering_by_density_of_states_microvolt_per_K": {"300 K": [0, 0, -1, -1], "600 K": [3, 3, 3, 3], "900 K": [6, 6, 6, 5]}, "seebeck_coefficient_by_axis_microvolt_per_K": {"a": {"300 K": [-15, -15, -14, 11], "600 K": [-31, -30, -28, 16], "900 K": [-43, -43, -40, 17]}, "c": {"300 K": [10, 10, 10, 13], "600 K": [18, 19, 19, 26], "900 K": [24, 24, 26, 40]}}, "conductivity_over_relaxation_time_1e18_per_ohm_m_s": {"300 K": [86, 86, 83, 85], "600 K": [88, 88, 85, 86], "900 K": [91, 91, 89, 89]}, "conductivity_over_relaxation_time_by_axis_1e18_per_ohm_m_s": {"a": {"300 K": [100, 100, 98, 86], "600 K": [110, 110, 100, 88], "900 K": [110, 110, 100, 92]}, "c": {"300 K": [51, 52, 53, 83], "600 K": [52, 52, 54, 84], "900 K": [55, 55, 56, 85]}}, "undoped_seebeck_coefficient_microvolt_per_K": {"300 K": -10, "600 K": -21, "900 K": -30}, "undoped_seebeck_coefficient_with_scattering_by_density_of_states_microvolt_per_K": {"300 K": 0, "600 K": 3, "900 K": 6}, "undoped_seebeck_coefficient_by_axis_microvolt_per_K": {"a": {"300 K": -15, "600 K": -31, "900 K": -43}, "c": {"300 K": 10, "600 K": 18, "900 K": 24}}, "undoped_conductivity_over_relaxation_time_1e18_per_ohm_m_s": {"300 K": 86, "600 K": 88, "900 K": 92}, "undoped_conductivity_over_relaxation_time_by_axis_1e18_per_ohm_m_s": {"a": {"300 K": 100, "600 K": 110, "900 K": 110}, "c": {"300 K": 51, "600 K": 52, "900 K": 55}}, "undoped_carriers_of_each_sign_per_cm3": {"300 K": 3.6e+20, "600 K": 3.7e+20, "900 K": 4.1e+20}, "fermi_level_below_the_valence_band_top_eV": {"300 K": [0.57, 0.57, 0.6, 0.88], "600 K": [0.58, 0.58, 0.6, 0.88], "900 K": [0.58, 0.59, 0.61, 0.87]}, "conductivity_mass_in_electron_masses": {"300 K": [0.22, 0.23, 0.23, 0.33], "600 K": [0.23, 0.23, 0.24, 0.34], "900 K": [0.25, 0.25, 0.25, 0.34]}, "seebeck_mass_in_electron_masses": {"300 K": [0.32, 0.32, 0.33, 0.41], "600 K": [0.34, 0.34, 0.34, 0.43], "900 K": [0.35, 0.35, 0.36, 0.45]}, "highest_power_factor_over_relaxation_time_1e10_W_per_m_K2_s": {"300 K": 1.1, "600 K": 3.3, "900 K": 5.1}, "doping_at_that_power_factor_per_cm3": {"300 K": 1e+21, "600 K": 1e+21, "900 K": 1e+21}, "seebeck_coefficient_at_that_power_factor_microvolt_per_K": {"300 K": 11, "600 K": 19, "900 K": 24}, "overlap_of_these_bands_eV": 0.82}, "ground_state": {"method": "r²SCAN", "program": "dft", "energy_above_hull_meV_per_atom": 0, "magnetic_order": "none"}, "notes_on_the_results": {"notes": ["The bands are r²SCAN's, corrected by a fit to HSE06's own levels at 64 k-points. Near the edges the fit misses a point that is left out of it by about 24 meV, on average.", "The bands have an overlap of 0.82 eV, against an overlap of 0.78 eV in r²SCAN with spin–orbit coupling. A narrow gap or an overlap can change much with the method, and these results with it.", "Within 0.3 eV of their top, the valence bands have maxima at Γ (one valley) and at Γ (one valley, 0.22 eV lower). Near the valence band's top the fit misses one of HSE06's own levels by 54 meV, so a valley there may be only the fit's, and the holes' masses and coefficients may be well off.", "BoltzTraP2 interpolated the bands from 699 k-points that symmetry leaves distinct, and misses further points in and around the overlap by about 4 meV.", "If the real crystal has a gap, even HSE06 may leave it too narrow or closed, since the structure was relaxed without one, which can move the bonds that set it.", "The undoped crystal's own electrons and holes change the coefficient by 10 μV/K or more up to 10²⁰ per cm³ at 300 K, up to 10²⁰ at 600 K and up to 10²¹ at 900 K, and the second set's often at heavier doping and lower temperature too. Those values, of which some even have their sign reversed, hang on the overlap, and on giving electrons and holes the same relaxation time.", "The undoped values hang on the overlap, and the coefficient above all on the assumption that electrons and holes have the same relaxation time. At 600 and 900 K the two sets disagree even in its sign, so the bands alone don't settle it.", "The highest power factor is sought among the dopings of 10¹⁷ to 10²¹ per cm³ that give the coefficient the carriers' own sign, and leave the Fermi level within 0.5 eV of the overlap. At 300, 600 and 900 K it is still rising at one of those limits. At 300, 600 and 900 K its coefficient is under 100 μV/K in size, so the carriers' own conduction of heat would leave a poor thermoelectric."]}, "run_times": {"this_property": ["r²SCAN+SOC single point with band energies, 11 runs (6 atoms, 600 k-points): from 8 s (bands at 8 k-points) to 20 s (bands at 123 k-points) on 16 vCPUs (AMD EPYC), summing to 2.6 min.", "Gaussian-process model of a hybrid's correction to the bands, 5 runs: 2 s each on 4 vCPUs (Intel Xeon), summing to 10 s.", "HSE06+SOC single point with band energies, 4 runs (6 atoms, 75 k-points, light settings): from 3.9 min to 6.2 min (both of those: bands at 12 k-points) on 16 vCPUs (AMD EPYC), summing to 20 min.", "BoltzTraP2, band interpolation and Boltzmann transport (6 atoms, 9 bands, 699 irreducible k-points): 28 s on 4 vCPUs (Intel Xeon).", "BoltzTraP2, band interpolation and search for valleys (6 atoms, 9 bands, 699 irreducible k-points): 26 s on 4 vCPUs (Intel Xeon).", "Together these used 6.1 vCPU-hours."]}}